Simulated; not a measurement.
{"formula": "CuScGeSe3", "space_group": "Cmcm", "property": "effective masses", "method": {"name": "r²SCAN without spin–orbit coupling or phonons, as the bare bands' conductivity masses, averaged over each edge's carriers at 300 K", "program": "The DFT code and BoltzTraP2 26.3.1"}, "notes": ["The layers lie in the ac plane.", "A carrier's mass is the harmonic mean over directions.", "The distance to the next band is the least at one k-point, among the states within 0.1 eV of the edge.", "Values are capped at 50 mₑ. A heavier mass is only rough, and the interpolation's noise can make it far too light.", "Coordinates of k are in the reciprocal axes of the conventional cell.", "The remaining notes are on the crystal's structure and ground state.", "r²SCAN puts Cu's and Ag's filled d levels too high, so such a compound's gap is typically 0.6 to 1.1 eV too narrow, and can close."], "caution": "Some of these results are doubtful; see the notes after them.", "values": {"electron_mass_mₑ": 0.42, "electron_masses_by_direction_mₑ": {"along b": 0.27, "along a": 0.44, "along c": 0.95}, "electron_mass_within_layers_mₑ": 0.6, "electron_density_of_states_mass_mₑ": 0.74, "effective_density_of_conduction_states_at_300_K_per_cm3": 1.6e+19, "conduction_bottom_at": "near k = (0.26, 1, 0)", "distance_to_the_next_conduction_band_eV": 0.68, "hole_mass_mₑ": 0.72, "hole_masses_by_direction_mₑ": {"along a": 0.33, "along c": 0.91, "along b": "over 50"}, "hole_mass_within_layers_mₑ": 0.48, "hole_density_of_states_mass_mₑ": 2.0, "effective_density_of_valence_states_at_300_K_per_cm3": 7.2e+19, "valence_top_at": "zone-boundary point k = (0, 1, 0)", "distance_to_the_next_valence_band_eV": 0.44}, "structure": {"cell": {"a": 3.781, "b": 13.653, "c": 10.18}, "sites": [["Cu", "4c", 0, 0.4621, 0.25], ["Sc", "4a", 0, 0, 0], ["Ge", "4c", 0, 0.8138, 0.25], ["Se", "4c", 0, 0.0737, 0.25], ["Se", "8f", 0, 0.361, 0.0542]], "relaxed_in": "r²SCAN", "starting_structure": "a calculated one from the Open Quantum Materials Database"}, "ground_state": {"method": "r²SCAN", "program": "dft", "energy_above_hull_meV_per_atom": 140, "magnetic_order": "none"}, "notes_on_the_results": {"notes": ["Holes, whose edge lies at the zone-boundary point k = (0, 1, 0): 0.33 mₑ along a, 0.91 along c and 110 along b, with a harmonic mean of 0.72. Within the layers the mass runs from 0.33 mₑ along a to 0.91 along c, with a harmonic mean of 0.48. Their density-of-states mass, with all bands and valleys, is 2.03 mₑ. At the edge's own wavevector, the next band lies 0.77 eV lower. Among the states within 0.1 eV of the edge, that vertical distance falls to about 0.44 eV.", "The gap of these bands, 0.21 eV, is well under HSE06's with spin–orbit coupling, 0.55, so a light band's mass is probably too light.", "The remaining notes are on the crystal's structure and ground state.", "The crystal's relaxation moved far from the starting structure."], "on_the_method": {"known_error": "These bands' gap is far from HSE06's, which our tests don't cover, and a light band's mass can then be off by a factor of two or more."}}, "run_times": {"this_property": ["r²SCAN single point with band energies, 2 runs (12 atoms, 96 k-points): 14 s (bands at 1 k-point) and 18 s (bands at 48 k-points) on 4 vCPUs (AMD EPYC).", "r²SCAN single point with band energies, 5 runs (12 atoms, 96 k-points): from 16 s (bands at 257 k-points) to 32 s (bands at 320 k-points) on 16 vCPUs, summing to 1.9 min.", "BoltzTraP2, band interpolation and Boltzmann transport (12 atoms, 4 bands, 724 irreducible k-points): 17 s on 4 vCPUs (AMD EPYC).", "Together these used 33 vCPU-minutes."]}}